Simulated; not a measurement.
{"formula": "Sc6IrP2", "space_group": "P-62m", "property": "a calculation that gave no result", "of": {"calculation": "magnetocrystalline anisotropy", "settings": {"functional": "r2SCAN", "self-consistent": false}}, "method": {"name": "magnetocrystalline anisotropy, for the crystal as relaxed in r²SCAN", "program": "dft"}, "notes": ["The remaining notes are on the crystal's structure and ground state.", "r²SCAN can give a metal moments that are too large, or that the real one lacks, and can choose the wrong order."], "structure": {"cell": {"a": 7.227, "c": 3.856}, "sites": [["Sc", "3f", 0.4101, 0, 0], ["Sc", "3g", 0.7458, 0, 0.5], ["Ir", "1a", 0, 0, 0], ["P", "2d", "1/3", "2/3", 0.5]], "relaxed_in": "r²SCAN", "starting_structure": "a calculated one from the Alexandria database"}, "ground_state": {"method": "r²SCAN", "program": "dft", "energy_above_hull_meV_per_atom": 72, "magnetic_order": "ferromagnetic"}, "notes_on_the_results": {"notes": ["The anisotropy is not settled, since the spins' response to spin–orbit coupling could not be solved."]}, "run_times": {"this_calculation": ["r²SCAN single point with force-theorem magnetic anisotropy, stopped by an error (9 atoms, 250 k-points, spin-polarised): 43 s on 16 vCPUs (Intel Xeon)."]}}